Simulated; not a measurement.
{"formula": "MnIn2AlS6", "space_group": "C2/c", "property": "lattice thermal conductivity", "of": {"temperature_K": 600}, "method": {"name": "the phonons' Boltzmann equation with three-phonon, four-phonon and isotope scattering but none by spins, and wave-like tunnelling between branches, on forces from r²SCAN", "program": "The DFT code, phono3py 4.13 and FourPhonon 1.3, with our own scripts for the force constants", "known_error": "In our tests near 300 K, some in PBEsol, crystals that were too anharmonic for this method or had imaginary modes came out at 0.3 to 4 times the measured value."}, "notes": ["The crystal is taken as perfectly ordered, and any mixing of its elements on one kind of site, as in a solid solution, would usually lower the conductivity, and greatly if their masses differ widely.", "An element's sites are numbered in the order in which the structure lists them.", "Wavevectors q are in the reciprocal axes of the conventional cell.", "The remaining notes are on the crystal's structure and ground state.", "r²SCAN can choose the wrong magnetic order, or give one to a crystal that really has none."], "caution": "Some of these results are doubtful; see the notes after them.", "values": {"conductivity_W_per_m_K": null}, "structure": {"cell": {"a": 11.94, "b": 10.813, "c": 6.6, "beta": 95.35}, "sites": [["Mn", "4e", 0, 0.0855, 0.25], ["In", "8f", 0.1824, 0.4018, 0.2855], ["Al", "4e", 0, 0.7521, 0.25], ["S", "8f", 0.108, 0.0823, 0.6238], ["S", "8f", 0.1115, 0.2256, 0.0811], ["S", "8f", 0.1297, 0.3946, 0.6373]], "relaxed_in": "r²SCAN", "starting_structure": "a calculated one from the Alexandria database"}, "ground_state": {"method": "r²SCAN", "program": "dft", "energy_above_hull_meV_per_atom": 84, "magnetic_order": "antiferromagnetic"}, "notes_on_the_results": {"notes": ["The conductivity isn't settled, since at 600 K the calculated widths of its phonons are on average 14.4% of their frequencies, and we trust this perturbation theory only up to 8%. Without four-phonon scattering, whose calculated rates are unsure once they are so high, the mean width would be 8.9%. The fitted force constants give no imaginary phonon.", "The solution itself came to 0.93 W/(m K), as a mean over directions. That and the figures below may be far off, and count as no values. In our tests, crystals that were too anharmonic mostly came out at 0.4 to 0.9 times their measured conductivities, but CuI at 4 times. The force constants were fitted to the forces in 36 randomly displaced supercells, with Born charges found by perturbation theory with PBEsol+U, on the crystal as relaxed in that, with a U of 3.9 eV on Mn.", "By direction, the solution came to 0.91 W/(m K) along a, 0.97 along b and 0.91 along c.", "The forces are those of the antiferromagnetic state that was calculated, at 0 K. Its spins then have less symmetry than the crystal, so the fit averages the force constants over their domains, and misses the harmonic forces by 0.8%. Heat that the spins carry is left out, and so is their scattering of phonons. That scattering would lower the lattice's part, above all where the spins are disordered. In our test at 300 K, MnF₂, MnO and MnTe, and NiO and Fe₂O₃ with a U, came out at 0.7 to 1.4 times their measured conductivities, but Cr₂O₃ at 3.4 times.", "The heat capacity is 1.90 MJ/(m³ K). In displacements as large as classical thermal motion's, the cubic forces are 27% of the harmonic ones. The strongest bonds set that figure, which says little of a loosely held atom. Over all the modes, most of which carry little heat, the phonons' widths are on average 14.4% of their frequencies, and would be 8.9% without four-phonon scattering. Four-phonon collisions make 29% of the scattering of those that carry the heat.", "Half of the heat is carried by phonons below 32 cm⁻¹, and nine tenths below 95, in a spectrum that reaches 400. Half is carried by free paths of over 27 nm, in modes that hold 0.22% of the heat capacity. Half is carried by phonons that are faster than 2.8 km/s, and half by those that live longer than 9.7 ps. These medians follow whichever modes still carry the heat, so more scattering can raise them.", "By frequency, in steps of 25 cm⁻¹ from zero, the shares of the heat are 27, 57, 3, 3, 2, 1, 1, 1 and 0%, with 5% above 225. By branch, counted from the lowest at each wavevector, the first 6 carry 28, 37, 21, 0, 0 and 0%, and the other 54 together 13%.", "These are the 8 modes with the largest shares of the heat on this mesh of 350 wavevectors, each with its number of equivalent wavevectors, its frequency, speed and lifetime, and their joint share: branch 3 at q = (1/5, 0, 0), ×2, 29 cm⁻¹, 5.1 km/s, 20 ps, 7.4%; branch 3 at q = (0, 1/5, 0), ×2, 36 cm⁻¹, 5.5 km/s, 13 ps, 6.5%; branch 2 at q = (1/5, 1/5, 0), ×4, 25 cm⁻¹, 3.2 km/s, 15 ps, 4.2%; branch 1 at q = (0, 0, 1/7), ×2, 18 cm⁻¹, 2.6 km/s, 28 ps, 3.8%; branch 2 at q = (1/5, 0, 0), ×2, 14 cm⁻¹, 2.5 km/s, 41 ps, 3.6%; branch 1 at q = (1/5, 1/5, 0), ×4, 22 cm⁻¹, 3.0 km/s, 14 ps, 3.5%; branch 3 at q = (1/5, 1/5, 0), ×4, 42 cm⁻¹, 4.8 km/s, 5.3 ps, 3.4%; branch 2 at q = (1/5, 1/5, −1/7), ×4, 34 cm⁻¹, 3.0 km/s, 13 ps, 3.3%. The modes nearest Γ also stand for the longer waves that the mesh misses, so their shares, and those of the lowest frequencies, depend on the mesh. The four-phonon rates are sampled at random, so the lifetime and share of a mode that is scattered mostly that way can be far off.", "It would be 38% higher without four-phonon scattering, the same with one isotope of each element, and the same by relaxation times. Tunnelling between modes gives 35% of it, or 0.33 W/(m K), which is left out of the shares of the heat above. Our own correction for the longest sound waves, which phono3py's mesh samples poorly, gives 14% of the conductivity. In grains of 100 nm, whose walls scatter every phonon, it is 0.77 W/(m K), or 83% as much. That includes 0.33 W/(m K) of tunnelling, which was calculated again with the walls' scattering added to the modes' widths. Of the heat in those grains, tunnelling aside, half is carried below 36 cm⁻¹ and nine tenths below 135, and the lowest three branches carry 81%. With tunnelling, the conductivity within such a grain is 0.71 W/(m K) along a, 0.81 along b and 0.78 along c. Tunnelling isn't calculated again for the mean values without four-phonon scattering and with one isotope of each element, but is held at 0.33 W/(m K).", "By the fitted force constants, the lowest optical mode at Γ is 50 cm⁻¹, with 66% of its kinetic energy on In and 28% on S (19% on S3); and the lowest mode of the waves that double the cell, at the zone-boundary point q = (1, 0, 0), is 40 cm⁻¹, moving the atoms mostly along b, with 50% of its kinetic energy on In and 34% on S (14% on S3 and 12% on S2). A mode can be low because its atoms are heavy, so these shares needn't show which atom is held most loosely.", "At 600 K its phonons are strongly damped. Heat then also shifts their frequencies, which is left out, and can change the value by a third or more.", "A separate calculation of its harmonic spectrum, by frozen waves, found no imaginary mode at its own wavevectors.", "The remaining notes are on the crystal's structure and ground state.", "In its magnetic order, a distortion strains the crystal by up to 0.2%, which is averaged out in the structure that is given.", "Without a U, the gap in r²SCAN of a compound with moments on an open d shell can be several times too narrow."]}, "run_times": {"this_property": ["Drawing of randomly displaced supercells: 2 s on 4 vCPUs (AMD EPYC).", "r²SCAN single point, 40 runs (spin-polarised): from 27 s (120 atoms, 4 k-points) to 11 min (200 atoms, 2×2×2 k-mesh) on 16 vCPUs, summing to 65 min.", "PBEsol+U single point, 4 runs (40 atoms, spin-polarised): from 8 s (12 k-points) to 51 s (64 k-points) on 16 vCPUs, summing to 85 s.", "PBEsol+U search for the lowest filling of the orbitals (40 atoms, 4 k-points, spin-polarised, light settings): 90 s on 4 vCPUs (Intel Xeon).", "PBEsol+U relaxation (40 atoms, 24 k-points, spin-polarised, 6 steps): 46 s on 16 vCPUs (Intel Xeon).", "PBEsol+U single point with band energies, 3 runs (40 atoms, 48 k-points, spin-polarised): from 24 s (bands at 15 k-points) to 2.8 min (bands at 125 k-points) on 16 vCPUs, summing to 4.3 min.", "PBEsol+U DFPT permittivity and Born charges with their ground state (40 atoms, 48 k-points, further k-points of its own for the field's response, spin-polarised): 17 min on 16 vCPUs (Intel Xeon).", "phono3py and FourPhonon, phonon Boltzmann transport with three-phonon scattering and randomly sampled four-phonon processes, after a fit of force constants to given forces (20 atoms, 350 three-phonon q-points): 5.7 min on 16 vCPUs (AMD EPYC).", "Together these used 25 vCPU-hours."]}}